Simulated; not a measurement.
{"formula": "AgCu2SbS4", "space_group": "I-42m", "property": "point defect", "of": {"defect": "Sb vacancy"}, "method": {"name": "r²SCAN supercell at one k-point, searched from several starting structures in PBEsol, corrected for its size, and set against HSE06's band edges", "program": "VASP 6.6.1, with our DFT code for the band edges and the permittivity, and pydefect 0.10.1 for the correction", "known_error": "This sort of defect wasn't checked systematically, but donors' levels deeper than 0.1 eV were 0.4 eV from measured ones on average, and anion vacancies' 0.6 eV; formation energies were 0.5 eV off for Schottky and Frenkel pairs, nearly all in halides, and a like calculation of neutral oxygen vacancies was 0.8 eV off; those tests had no host whose gap r²SCAN closes."}, "notes": ["Charges from +1 to −5 were calculated, in a supercell of 48 atoms whose images lie 10.3 Å apart. There, at one mean-value k-point, away from Γ, VASP relaxed 44 defect structures with PBEsol, and then, with r²SCAN, the best at each charge that the defect held. A relaxation stops, often at its first step in the second functional, once it is predicted to gain under 4 meV more in the first or 8 meV in the second, and that gain is counted. One that runs out of steps may have up to 50 meV left. The size correction (after Kumagai and Oba) uses a static permittivity of 14.9 to 19.5 by axis, from our DFT code's perturbation theory with r²SCAN. That functional gives this crystal next to no gap, so the permittivity is a rough one, from a coarse k-mesh that avoids the points of high symmetry.", "At a charge of −3 or above, the vacancy's holes can bond the anions around it in many ways. So further starting structures brought those anions together, or moved one towards the empty site. The most promising new structures, if any, were also relaxed in r²SCAN, and count where it finds them clearly lower. A still lower one isn't ruled out.", "The values leave out spin–orbit coupling.", "The remaining notes are on the crystal's structure and ground state.", "r²SCAN puts Cu's and Ag's filled d levels too high, so such a compound's gap is typically 0.6 to 1.1 eV too narrow, and can close."], "caution": "Some of these results are doubtful; see the notes after them.", "values": {"host_band_gap_eV": 0.71, "stable_charges": [1, 0], "further_charges_may_be_stable": true, "transition_levels": [{"charges": "+1/0", "above_valence_band_eV": 0.67, "below_conduction_band_eV": 0.04}], "formation_energy_with_fermi_level_at_valence_band_top_eV": {"+1": 1.0, "0": 1.66, "-1": 2.58, "-3": 4.71}, "formation_energy_with_fermi_level_in_mid_gap_eV": 1.35, "growth_for_these_energies": {"favours_the_defect": "most", "chemical_potentials_from_elements_at_0_K_eV": {"Sb": -0.84}, "in_equilibrium_with": ["the phases into which the crystal would decompose, in its place", "solid AgS₂ (structure by analogy)", "solid Ag₃SbS₃ from the Materials Project", "solid Cu₉Sb₄S₁₂ (structure by analogy)", "solid CuS from our own calculations"]}, "unpaired_electrons": {"+1": 0, "0": 1}}, "structure": {"cell": {"a": 5.579, "c": 10.71}, "sites": [["Ag", "2a", 0, 0, 0], ["Cu", "4d", 0, 0.5, 0.25], ["Sb", "2b", 0, 0, 0.5], ["S", "8i", 0.2402, 0.2402, 0.3603]], "relaxed_in": "r²SCAN", "starting_structure": "a calculated one from the Alexandria database"}, "ground_state": {"method": "r²SCAN", "program": "our DFT code", "energy_above_hull_meV_per_atom": 18, "magnetic_order": "none"}, "notes_on_the_results": {"notes": ["Aligned by the mean electrostatic potential, HSE06's valence-band top lies 0.56 eV below r²SCAN's, and its conduction-band bottom 0.14 eV above r²SCAN's, whose gap is 0.00 eV with the supercell's settings. Since its bands meet or nearly do, r²SCAN's edges needn't be the same states as HSE06's, so whatever rests on them is rough. Unless it is said below, a deep level stays put while those edges move, so its depth changes by that edge's shift.", "No negative state was found to be stable in the gap (though the crossing (0/−1) lies only 0.21 eV inside the conduction band).", "At a charge of 0, with one unpaired electron and 47% of the atoms' spin on two S, one S atom nearby moves 2.5 Å, into the empty site, and then has 2 S at 2.08 Å. At a charge of +1, one S atom nearby moves 2.5 Å, into the empty site, and then has 3 S at 2.08 to 2.46 Å.", "These energies put the crystal 18 meV per atom above its competing phases of other formulas, which is within the functional's error, so it is taken as level with them, which narrows the chemical potentials' range or fixes them.", "With the Fermi level at the conduction-band bottom, Cu on Sb's site and a distant vacancy of Cu together cost 1.3 eV less, so there this vacancy may turn into such a pair.", "With the Fermi level at the valence-band top, the formation energy is 4.18 eV at a charge of −2, 6.66 eV at −4 and 7.97 eV at −5. By these runs those charges are never stable, and in a larger cell the defect may not keep them.", "At a charge of +1 it has in effect become S on Sb's site beside a vacancy of S. No barrier to that change was calculated, so a plain vacancy may persist, with other levels. Only the nearest neighbours are listed, so longer bonds may be left out."]}, "run_times": {"this_property": ["Our DFT code, r²SCAN single point (8 atoms, 75 k-points): 9 s on 4 vCPUs (AMD EPYC).", "Our DFT code, HSE06 single point with band energies, 2 runs (8 atoms, 5×5×5 k-mesh): 37 s (bands at 2 k-points) and 1.8 min (bands at 3 k-points) on 16 vCPUs (AMD EPYC).", "Our DFT code, HSE06 single point (8 atoms, 5×5×5 k-mesh): 39 s on 16 vCPUs (AMD EPYC).", "Our DFT code, r²SCAN single point with band energies (8 atoms, 147 k-points, bands at 4 k-points): 6 s on 4 vCPUs (AMD EPYC 9R45).", "Our DFT code, r²SCAN DFPT permittivity and Born charges with their ground state (8 atoms, 75 k-points): 9.4 min on 4 vCPUs (Intel Xeon 6975P-C).", "Our DFT code, r²SCAN DFPT Γ-point phonons with their ground state (8 atoms, 75 k-points): 47 min on 4 vCPUs (Intel Xeon Platinum 8259CL).", "pydefect, finite-size charge corrections, 52 runs: 2 to 3 s each on 4 vCPUs, summing to 1.8 min.", "Its runs, timed or not, include those on the perfect crystal, and any on an element, but not those behind its hull of competing phases."]}}